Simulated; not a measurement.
{"formula": "Ca2MoO4F", "space_group": "C2/m", "property": "band gap and magnetic moments under pressure", "method": {"name": "r²SCAN+U (U = 2.7 eV on Mo), from cells of slightly less and more volume with the shape and atoms relaxed, at 0 K", "program": "dft", "known_error": "In our tests of r²SCAN on nine mostly stiff crystals without moments, the gap's dE/d ln V was on average 1.0 eV from the measured one and its dE/dP 7 meV per GPa, though a soft crystal's error per GPa can be many times that, and those tests say nothing of a magnet's slopes."}, "notes": ["The remaining notes are on the crystal's structure and ground state.", "The gap in r²SCAN+U may be too narrow, but a U on Mo or W can also open a gap in a crystal that is really a metal.", "r²SCAN+U can choose the wrong magnetic order, or give one to a crystal that really has none.", "A U can give moments to a compound with one d electron that really has none, as it does the metal SrVO₃, and VO₂, whose ions really pair."], "caution": "Some of these results are doubtful; see the notes after them.", "structure": {"cell": {"a": 9.96, "b": 3.184, "c": 6.665, "beta": 115.56}, "sites": [["Ca", "4i", 0.1787, 0, 0.693], ["Mo", "2a", 0, 0, 0], ["O", "4i", 0.1466, 0, 0.2921], ["O", "4i", 0.3882, 0, 0.0599], ["F", "2d", 0, 0.5, 0.5]], "relaxed_in": "r²SCAN+U (U = 2.7 eV on Mo)", "starting_structure": "a calculated one from the Alexandria database"}, "values": {"gap_slope_with_pressure_meV_per_GPa": -9.2, "gap_slope_with_log_volume_eV": 0.94, "least_direct_gap_slope_with_log_volume_eV": null, "log_moment_slope_with_log_volume": 0.08, "hydrostatic_bulk_modulus_GPa": 102}, "ground_state": {"method": "r²SCAN+U", "program": "dft", "energy_above_hull_meV_per_atom": 78, "band_gap_eV": 2.34, "magnetic_order": "antiferromagnetic"}, "notes_on_the_results": {"notes": ["With 2% less and more volume (steps of 0.02 in ln V), and the shape and atoms relaxed, in the same magnetic order, the pressure changes by +2.22 and −1.87 GPa, which is a bulk modulus of 102 GPa. Each 1% of volume changes a by 0.39%, b by 0.30% and c by 0.43%, and the angles too.", "The r²SCAN+U gap changes by −17 meV when squeezed and by +20 meV when stretched, so dE/d ln V is 0.94 eV and dE/dP is −9.2 meV per GPa.", "The least direct gap changes by −19 meV when squeezed and by +31 meV when stretched. Those make no single slope. The squeezed side alone gives a dE/d ln V of 0.95 eV and the stretched side 1.56, and neither counts as a result.", "The integral of the spin density's size, which is 0.15 μB per atom, changes by −0.24% when squeezed and by +0.08% when stretched, so d ln m/d ln V is 0.08.", "A slope of under 1 eV in the volume is within the method's error, so even its sign is unsure.", "The remaining notes are on the crystal's structure and ground state.", "In its magnetic order, a distortion shifts atoms by up to 0.06 Å, which is averaged out in the structure that is given.", "A U works against bonds between atoms of Mo or W, and favours moments in their place. In this crystal, atoms of Mo or W have moments, and their polyhedra share edges or faces. Not all such neighbours really bond. But if these do, their moments, their couplings and the gap may be false, and a form with shorter bonds may be more stable. An oxide may also seem much more stable than it is: of 36 with such moments, the U lowered the energy above the hull in 28, and by over 100 meV per atom in 11."]}, "run_times": {"this_property": ["r²SCAN+U relaxation in a fixed cell, 11 runs (32 atoms, 120 k-points, spin-polarised): from 53 s (3 steps) to 4.2 min (5 steps) on 16 vCPUs, summing to 24 min.", "r²SCAN+U single point with band energies, 3 runs (32 atoms, 120 k-points, bands at 76 k-points, spin-polarised): 43 to 66 s each on 16 vCPUs (AMD EPYC), summing to 2.9 min.", "Together these used 7.2 vCPU-hours."]}}